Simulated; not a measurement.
{"formula": "TmPO4", "space_group": "I4_1/amd", "property": "the optical frequencies, with the atoms that move in each", "method": {"name": "lattice dynamics at Γ, starting from the crystal as relaxed in PBE0", "program": "our DFT code", "run_in": "PBE0", "as_run": ["Our DFT code calculated the vibrations at Γ by perturbation theory in PBE0, for the relaxed crystal."], "in_general": "The harmonic frequencies at the zone centre of the primitive cell are calculated in the ground state's own method and magnetic order, for a metal or an insulator. They leave out the longitudinal shift, anharmonicity and the rest of the zone, so they can't show that a crystal is stable. Against 15 or more crystals' measurements, r²SCAN's and HSE06's highest frequency was typically 2 or 3% off, more if soft. Our DFT code gives the force constants, or VASP the forces on displaced atoms, from which our own scripts take them. The scripts impose the crystal's symmetry and the acoustic sum rule, and find the modes.", "caveats": ["Our PAW files hold the 4f electrons of Tm in the core, as those of a trivalent ion, so its 4f moments and levels are left out unless a method treats that shell by name."]}, "notes": ["Our DFT code calculated the vibrations at Γ by perturbation theory in PBE0, for the relaxed crystal."], "structure": {"origin_choice": 2, "cell": {"a": 6.821, "c": 5.94}, "sites": [["Tm", "4a", 0, 0.75, 0.125], ["P", "4b", 0, 0.25, 0.375], ["O", "16h", 0, 0.0744, 0.2129]], "relaxed_in": "PBE0", "starting_structure": "a measured one from the Crystallography Open Database"}, "values": {"lowest_optical_vibration_at_Γ_in_cm⁻¹": 129, "highest_vibration_at_Γ_without_the_longitudinal_shift_in_cm⁻¹": 1083}, "notes_on_the_results": {"notes": ["Optical vibrations at Γ in cm⁻¹, each with the element that has the largest share of its kinetic energy: 129 (100% O), 134 (×2, 84% Tm), 140 (95% Tm), 189 (×2, 79% O), 197 (×2, 47% O), 242 (100% O), 263 (55% O), 293 (×2, 73% O), 312 (67% O), 331 (100% O), 340 (×2, 98% O), 425 (100% O), 488 (100% O), 519 (×2, 72% O), 564 (100% O), 584 (×2, 79% O), 635 (66% O), 662 (71% O), 1001 (100% O), 1008 (×2, 59% O), 1018 (100% O), 1042 (×2, 59% O), 1082 (55% O), 1083 (60% O). In a polar crystal these are the transverse frequencies.", "Each element's frequency in cm⁻¹, if one of its atoms moved in every primitive cell, all in step, with the other atoms held, as a root mean square over sites and directions: Tm 150, P 749 and O 607. The root mean square of all the frequencies at Γ, with the three acoustic ones as zero, is 586 cm⁻¹."]}, "run_times": {"this_calculation": ["Our DFT code, PBE0 DFPT Γ-point phonons with their ground state (12 atoms, 4×4×4 k-mesh): 12 min on 16 vCPUs (Intel Xeon)."]}}